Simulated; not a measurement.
{"material": "amorphous La₄₆Hf₄₀Sc₁₄ oxide", "nominal_atomic_percent": {"Hf": 14.81, "La": 17.04, "O": 62.96, "Sc": 5.19}, "how_its_cells_were_made": "The learned potential PET-MAD-S 1.6 cooled 6 melts of about 99 atoms (starting temperature 4200 to 4500 K) at 93 to 290 K/ps, with its pressure corrected to DFT's, to 45% of their starting temperature, and then to 300 K in a few ps. VASP, in r²SCAN+rVV10 without spin, then relaxed each glass's atoms and volume at 0 K. Springs kept the hot anions from pairing. So fast a quench leaves more disorder than a real glass has, and the composition may really crystallise or unmix.", "cell": "Number 5 of 6. One cell's values scatter about the glass's.", "atoms_in_the_cell": {"Hf": 15, "La": 17, "O": 63, "Sc": 5}, "structure": {"method": "A learned potential's quench, last relaxed in r²SCAN+rVV10 by our DFT code.", "cubic_cell_side_angstrom": 11.206, "positions_angstrom": {"Hf": [[7.21, 1.32, 6.26], [5.54, 7.53, 5.62], [1.43, 0.66, 9.57], [3.39, 4.17, 9.46], [5.46, 1.69, 8.95], [5.15, 0.72, 3.34], [8.94, 8.69, 1.24], [4.04, 2.96, 5.5], [6.91, 3.19, 0.38], [0.68, 10.22, 1.09], [4.43, 7.36, 8.58], [10.11, 0.04, 6.43], [9.35, 6.02, 10.21], [3.51, 9.72, 10.44], [2.53, 6.57, 5.53]], "La": [[3.58, 2.02, 0.71], [9.05, 1.17, 3.16], [11.2, 8.32, 4.15], [7.46, 8.88, 8.29], [9.36, 0.78, 9.84], [6.45, 10.81, 0.59], [7.53, 4.61, 3.86], [1.59, 1.11, 3.68], [3.82, 10.54, 6.35], [3.52, 8.8, 3.0], [0.05, 4.62, 4.23], [1.17, 2.72, 7.19], [10.91, 3.27, 0.92], [0.28, 8.87, 8.28], [3.57, 4.95, 2.74], [1.5, 6.75, 0.24], [6.05, 6.64, 0.47]], "O": [[8.8, 10.44, 0.45], [7.67, 8.64, 6.05], [3.51, 11.01, 4.07], [5.45, 4.37, 5.26], [7.08, 1.52, 10.14], [4.47, 10.68, 1.72], [1.76, 4.7, 8.44], [9.77, 6.4, 4.53], [0.81, 6.85, 6.53], [0.12, 10.38, 10.26], [1.59, 6.47, 3.6], [10.91, 1.3, 5.03], [4.35, 3.29, 7.6], [9.81, 4.45, 9.01], [10.47, 5.56, 0.57], [2.48, 4.32, 5.3], [2.33, 8.95, 0.69], [4.81, 5.63, 9.49], [0.42, 0.53, 7.8], [6.97, 11.1, 3.03], [6.08, 0.25, 7.68], [3.95, 2.46, 3.41], [7.65, 4.92, 10.76], [9.65, 3.56, 3.06], [9.37, 7.05, 7.96], [4.03, 6.33, 6.87], [9.34, 10.21, 8.21], [0.08, 2.05, 10.09], [2.85, 2.13, 9.36], [4.7, 0.26, 10.24], [5.8, 1.78, 1.54], [11.14, 0.79, 1.82], [6.1, 4.56, 1.8], [1.31, 9.96, 3.0], [5.08, 3.15, 10.44], [7.91, 4.86, 6.3], [4.22, 6.72, 4.24], [2.64, 4.34, 0.1], [2.75, 7.89, 9.48], [5.43, 9.27, 4.58], [5.06, 8.81, 7.32], [10.7, 4.17, 6.54], [1.44, 3.35, 2.54], [2.62, 1.54, 5.96], [8.65, 2.31, 0.86], [0.08, 6.87, 9.61], [2.24, 0.2, 0.2], [9.27, 9.36, 3.18], [3.89, 6.75, 1.37], [8.29, 7.68, 10.73], [5.33, 1.25, 5.37], [7.01, 8.46, 1.86], [2.62, 10.36, 8.74], [10.96, 8.38, 1.24], [11.0, 9.53, 6.08], [7.03, 6.84, 4.5], [2.69, 8.57, 5.43], [9.06, 1.62, 7.37], [8.35, 11.11, 5.38], [6.87, 2.91, 7.71], [6.47, 6.71, 7.49], [5.28, 8.63, 10.16], [7.63, 2.42, 4.65]], "Sc": [[7.44, 9.32, 4.07], [5.97, 4.73, 7.18], [8.92, 3.63, 7.46], [8.54, 6.78, 6.09], [0.03, 5.67, 7.92]]}}, "density": {"method": "The volume that VASP's r²SCAN+rVV10 gave after the learned potential's quench.", "known_error": "It was 4% from the measured density (root mean square) in 45 oxide glasses and dense films.", "g_per_cm3": 7.4}, "thermal_conductivity": {"method": "Calculated by the harmonic theory of Allen and Feldman, in r²SCAN+rVV10 without spin, by our plane-wave PAW DFT code. That relaxed the cell's atoms again at its volume, to 0.003 eV/Å, and found its force constants by perturbation theory, at 500 eV and Γ. They were interpolated to 4×4×4 wavevectors, with the long-ranged forces of the Born charges. A mode's diffusivity sums its couplings to the others by the heat flux, and we gave that sum's delta function a Gaussian's standard deviation of 0.97 meV, which is four spacings of the lower half of the modes. The modes have Bose–Einstein statistics, and the structure is frozen at every temperature. Anharmonicity, the long free paths of sound waves, any electrons' heat and a film's interfaces are left out.", "known_error": "It usually reads low, and it failed its check on films. For about 55 bulk oxide glasses at room temperature, it gave a median 0.8 of the measured value, and 0.65 to 1.1 for eight in ten. About a quarter of those were measured as diffusivities, which we multiplied by our own heat capacities. For 19 oxide and nitride films the median was 0.8 too, but that range was 0.5 to 1.6, and it predicted the changes between one laboratory's films no better than assuming none. In–Zn and In–Ga–Zn oxides read 0.45 to 0.75, and no oxide of Hf or Zr could be checked. Other temperatures are nearly unchecked, and the cold values can be much lower still, as Si₃N₄'s was at 100 K.", "at_300_k_w_per_m_k": 0.795, "along_x_y_and_z_at_300_k_w_per_m_k": [0.813, 0.82, 0.751], "by_temperature_w_per_m_k": {"100 K": 0.427, "150 K": 0.574, "200 K": 0.677, "250 K": 0.747, "300 K": 0.795, "400 K": 0.852, "500 K": 0.882, "600 K": 0.9}}, "dielectric_response": {"method": "Perturbation theory in r²SCAN+rVV10 by our DFT code, on a shifted 2×2×2 mesh, with the ions' part from the harmonic modes at Γ. One soft mode can dominate that part in a cell.", "known_error": "These weren't themselves checked against measurements. In 356 oxide cells both constants were a median 2% above those of a method in VASP, whose static constant erred by about 25% against measured oxides. That one was 1.6 to 1.8 times too high for five of nine films with much La or Zr, and only 0.4 to 0.6 of the four highest measured constants, those of Nb₂O₅, SrTa₂O₆, LaLuO₃ and a bismuth borate.", "electronic_dielectric_constant": 4.38, "static_dielectric_constant": 26.0, "mean_born_charges_e": {"Hf": 4.85, "La": 4.19, "O": -2.58, "Sc": 3.68}}, "notes_on_the_results": {"remarks": ["1 of the 6 melts showed Bragg peaks at first, and ended amorphous only when cooled again, faster."]}, "run_times": ["r²SCAN+rVV10 relaxation, perturbation theory with a field and Allen–Feldman sums in our DFT code (100 atoms): 862 s on 16 vCPUs (AMD EPYC)."]}